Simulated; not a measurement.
{"formula": "BiCu3O6", "space_group": "Cmmm", "property": "band gap", "method": {"name": "HSE06, without phonons or spin–orbit coupling", "program": "dft", "known_error": "In our tests HSE06 and r²SCAN disagreed on which magnets are half-metals, as on Co₂MnSi and Co₂FeSi, and we have no test of one spin's gap against measurement."}, "notes": ["HSE06 exaggerates a metal's splitting of the spins, and can make a half-metal of one that really has no such gap, or no moments.", "The calculation keeps the crystal's symmetry, so it could miss a gap that needs orbitals or charges to order, or atoms to pair.", "The remaining notes are on the crystal's structure and ground state.", "r²SCAN binds monovalent Cu in oxides too weakly against divalent Cu and the metal, by about 0.1 eV for each Cu atom in our test against measurement. So it makes Cu₂O unstable against CuO and Cu, though the real one is stable.", "Without a U, r²SCAN can turn an insulating oxide or halide with moments into a metal.", "r²SCAN can give a metal moments that are too large, or that the real one lacks, and can choose the wrong order."], "structure": {"cell": {"a": 6.851, "b": 9.856, "c": 3.314}, "sites": [["Bi", "2a", 0, 0, 0], ["Cu", "2b", 0.5, 0, 0], ["Cu", "4f", 0.25, 0.25, 0.5], ["O", "4j", 0, 0.161, 0.5], ["O", "8p", 0.193, 0.3728, 0]], "relaxed_in": "r²SCAN", "starting_structure": "a calculated one from the Alexandria database"}, "values": {"band_gap_eV": 0.0, "gap_of_one_spin_eV": 1.86}, "ground_state": {"method": "r²SCAN", "program": "dft", "energy_above_hull_meV_per_atom": 95, "band_gap_eV": 0.0, "band_gap_with_spin_orbit_eV": 0.0, "magnetic_order": "ferromagnetic"}, "notes_on_the_results": {"notes": ["It is a half-metal in HSE06: the majority spin has a gap of 1.86 eV, with the Fermi level about 0.6 eV above the gap's lower edge.", "In r²SCAN it is a half-metal too."]}, "run_times": {"this_property": ["HSE06 single point with band energies, 2 runs (10 atoms, 128 k-points, bands at 7 k-points, spin-polarised): 92 s to 2.5 min each on 16 vCPUs (AMD EPYC).", "PBEsol+U single point, 2 runs (10 atoms, 45 k-points, spin-polarised): 3 to 4 s each on 4 vCPUs.", "PBEsol+U search for the lowest filling of the orbitals (10 atoms, 45 k-points, spin-polarised, light settings): 61 s on 4 vCPUs (AMD EPYC 7R43).", "Together these used 69 vCPU-minutes."]}}